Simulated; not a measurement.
{"formula": "NaB3O3(OH)4", "space_group": "C2/c", "property": "spin–orbit splittings at the band edges", "method": {"name": "r²SCAN with spin–orbit coupling", "program": "dft", "known_error": "In our tests on 11 semiconductors with no atom heavier than tellurium, r²SCAN's split-off energies were typically 5% under the measured ones (in Carrier and Wei, arXiv:cond-mat/0403409), while its gaps are usually too narrow, and its spin splittings have had only one test against measurement (Sakano et al., arXiv:1205.3005)."}, "notes": ["The bands, and so the gap, were made self-consistent with spin–orbit coupling, with no atom moved.", "The crystal has an inversion, which with time reversal keeps every level twofold, so no band's spins are split.", "Coordinates of k are in the reciprocal axes of the conventional cell.", "The remaining notes are on the crystal's structure and ground state.", "The gap in r²SCAN is typically 20 to 30% too narrow, by our tests."], "structure": {"cell": {"a": 18.327, "b": 9.848, "c": 6.261, "beta": 104.21}, "sites": [["Na", "8f", 0.173, 0.2377, 0.1028], ["H", "8f", 0.0519, 0.0792, 0.9733], ["H", "8f", 0.0591, 0.4422, 0.0017], ["H", "8f", 0.1956, 0.4337, 0.8309], ["H", "8f", 0.2493, 0.3839, 0.45], ["B", "8f", 0.0215, 0.3012, 0.5163], ["B", "8f", 0.097, 0.1011, 0.5008], ["B", "8f", 0.1587, 0.3288, 0.5538], ["O", "8f", 0.0295, 0.16, 0.5183], ["O", "8f", 0.0501, 0.3436, 0.9946], ["O", "8f", 0.0805, 0.3833, 0.5165], ["O", "8f", 0.1009, 0.0364, 0.9802], ["O", "8f", 0.1562, 0.1807, 0.4946], ["O", "8f", 0.1952, 0.4002, 0.4044], ["O", "8f", 0.1991, 0.3389, 0.7839]], "relaxed_in": "r²SCAN", "starting_structure": "a measured one from the Crystallography Open Database"}, "values": {"r²SCAN_gap_without_the_coupling_eV": 6.12, "r²SCAN_gap_with_the_coupling_eV": 6.12, "valence_top_at": "zone-boundary point k = (1, 0, 0)", "conduction_bottom_at": "Γ", "valence_spin_splitting_meV": 0, "valence_spin_splitting_coefficient_α_eV_Å": 0, "conduction_spin_splitting_meV": 0, "conduction_spin_splitting_coefficient_α_eV_Å": 0}, "ground_state": {"method": "r²SCAN", "program": "dft", "energy_above_hull_meV_per_atom": 0, "magnetic_order": "none"}, "notes_on_the_results": {"notes": ["Without the coupling, neither edge is a threefold level that lies clear of the other bands, so no split-off energy is given."]}, "run_times": {"this_property": ["r²SCAN+SOC single point with band energies (60 atoms, 24 k-points, with a search for the band edges over many further k-points): 37 s on 16 vCPUs (AMD EPYC)."]}}